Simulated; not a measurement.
{"formula": "Fe2VSi", "space_group": "Fm-3m", "property": "magnetic moments under pressure", "method": {"name": "r²SCAN, from cells of slightly less and more volume with the shape and atoms relaxed, at 0 K", "program": "dft", "known_error": "In our tests of r²SCAN on three strongly magnetic metals, the net moment's fall with pressure was within 12% of the measured one in two of them, but three times too small in YFe₂, and in 29 crystals whose d ln m/d ln V was 1 or more, another meta-GGA found no magnetic order in half, and typically differed by a factor of two in the rest."}, "notes": ["The remaining notes are on the crystal's structure and ground state.", "r²SCAN can give a metal moments that are too large, or that the real one lacks, and can choose the wrong order."], "caution": "The crystal's structure or ground state is in some doubt; see the notes after the results.", "structure": {"cell": {"a": 5.629}, "sites": [["Fe", "8c", 0.25, 0.25, 0.25], ["V", "4a", 0, 0, 0], ["Si", "4b", 0.5, 0.5, 0.5]], "relaxed_in": "r²SCAN", "starting_structure": "a calculated one from the Materials Project"}, "values": {"log_moment_slope_with_log_volume": 3.17, "hydrostatic_bulk_modulus_GPa": 207}, "ground_state": {"method": "r²SCAN", "program": "dft", "energy_above_hull_meV_per_atom": 0, "magnetic_order": "antiferromagnetic"}, "notes_on_the_results": {"notes": ["With 2% less and more volume (steps of 0.02 in ln V), and the shape and atoms relaxed, in the same magnetic order, the pressure changes by +4.35 and −3.93 GPa, which is a bulk modulus of 207 GPa.", "The integral of the spin density's size, which is 0.82 μB per atom, changes by −6.39% when squeezed and by +6.30% when stretched, so d ln m/d ln V is 3.17.", "The remaining notes are on the crystal's structure and ground state.", "In its magnetic order, a distortion strains the crystal by up to 2.4%, which is averaged out in the structure that is given."]}, "run_times": {"this_property": ["r²SCAN relaxation in a fixed cell, 5 runs (8 atoms, 972 k-points, spin-polarised, 1 step): 17 to 37 s each on 16 vCPUs, summing to 2.1 min."]}}